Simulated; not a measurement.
{"fragment": "Ni(CH3C(O)CHC(CH2)O)(acac)", "formula": "NiC10H13O4", "abbreviations": {"acac": "acetylacetonate, C5H7O2"}, "face": "Ni(111)", "about": "Part of a network of reactions for the thermal atomic layer deposition of Ni on itself. The slab was cut from the crystal at rev-vdW-DF2's lattice (a = 3.497 Å), and is 6.1 Å thick, with its lowest 50% of atoms held. It's a magnet in rev-vdW-DF2, with up to 0.7 μB on an atom, and the learned potentials that proposed its structures take no spin. In rev-vdW-DF2's tests of this slab with Cl, CO and an adatom, a finer k-mesh than the energies' moved an energy of adsorption by up to 0.01 eV (0.8%), a wider cell (where the site was the same) by 0.007 eV (0.4%), and more held layers by 0.01 eV (0.6%), where the percentages are of those energies' mean size. r²SCAN+rVV10 makes the clean slab a stronger magnet than rev-vdW-DF2 does (0.81 μB an atom against 0.65), and can stand apart on it: counted from CH₄ and H₂, it puts a C atom 0.48 eV higher, against at most 0.13 on the pure metals without spin.", "method": "Plane-wave PAW DFT. rev-vdW-DF2 made the structures and vibrations, from starts that learned potentials proposed, and r²SCAN+rVV10, optB88-vdW and RPBE are single points on those structures. optB88-vdW is close kin to rev-vdW-DF2, so their agreement shows little, and RPBE has no dispersion, so it binds large fragments too weakly. A star marks what is adsorbed. Each fragment is alone in its cell on a clean face, where a film that grows is crowded and rough. Energies are electronic, with no zero-point energy unless they say so. The slab is Ni100, with its lowest 50 atoms held, in a cell of 1.32 nm² by 22.5 Å, with a dipole correction. Its k-mesh is 2×2 shifted for structures and 2×2 shifted for energies, which are extrapolated from a Gaussian smearing of 0.2 eV. Each energy had a search for lower electronic states. rev-vdW-DF2's also tested for a magnet, and the other methods have spin only where it found one. Free molecules and solids were relaxed in rev-vdW-DF2 too, in cells and meshes of their own, and each method has one cutoff for them and the slab. Atoms count as bonded within 1.22 times the sum of their covalent radii plus 0.1 Å, and hollows of different stacking aren't told apart. Wavenumbers are with the slab held still, so by the reduced mass the stretch of a bond to one of its atoms is too low, by up to about half where that atom is much the lighter.", "search": "The learned potential PET-MAD relaxed 112 starts, which were made by docking it at random sites. It then tried 96 changes to the lowest. Another learned potential relaxed 144 more starts. DFT relaxed 4 of the proposed structures.", "known_errors": ["Against 9 binding energies of H, O and small molecules on Ru, Rh and Ir, derived from measurements, the mean absolute error was 0.33 eV (29% of the mean size) in rev-vdW-DF2, 0.49 (43%) in r²SCAN+rVV10, 0.33 (29%) in optB88-vdW and 0.29 (25%) in RPBE. In rev-vdW-DF2, all of them were too strong. RPBE's error is mostly that of NH₃ and two alkanes, which it binds too weakly or not at all. In rev-vdW-DF2, 7 differences between them of over 0.2 eV (0.61 on average) were 25% off, and 100% had the right sign. So rev-vdW-DF2 missed our pass mark (0.2 eV and 25%, with differences under 50% off and 85% right in sign). Trends between faces are barely tested. No measured case had a halogen, a precursor or a large ligand, or was on Mo or a compound.", "In all 26 whole reactions that were checked against tabulated enthalpies (of metal halides, carbonyls and RuO₄), all four methods put the way from the gaseous precursor to the film too far uphill, by a mean 1.6 to 1.9 eV a molecule (47% to 57% of the mean size). Their spread doesn't show this error, and how it's shared among the steps is unknown.", "A random 75 early fragments were searched again, about three times as hard and from another seed. In rev-vdW-DF2 that found a state over 0.1 eV lower (3% of a mean formation energy) in 6 of them, by at most 0.8 eV. The larger ones among them had had about 50 to 65 starts on PET-MAD, where later ones have 112."], "first_starts_that_became_something_else_on_PET-MAD": {"Ni(CH3C(O)CC(CH2)O)(acac)* + H*": 6, "Ni(CH3C(O)CHC(CH2)O)(CH3C(O)CC(CH3)O)* + H*": 3}, "formation_energy_eV": {"reaction": "Ni(solid) + 10 CH4(g) + 4 H2O(g) → Ni(CH3C(O)CHC(CH2)O)(acac)* + 17.5 H2(g)", "rev-vdW-DF2": 9.21, "r²SCAN+rVV10": 9.46, "optB88-vdW": 8.82, "RPBE": 14.5, "range": "5.68 eV, 54% of their mean size (0.64 eV without RPBE)", "signs": "agree"}, "in_rev-vdW-DF2": {"bonded": "Ni to 2 Ni; C to 1 Ni (×6); O to 1 Ni (×2); O to 2 Ni", "bonds_to_the_slab_Å": {"Ni1–Ni(s)": [2.51, 2.55], "C2–Ni(s)": [1.98], "C5–Ni(s)": [2.32], "O6–Ni(s)": [2.04], "C7–Ni(s)": [2.1], "C19–Ni(s)": [2.09], "O20–Ni(s)": [2.03], "C21–Ni(s)": [2.08], "C23–Ni(s)": [2.0], "O28–Ni(s)": [2.07, 2.16]}, "own_bonds_Å": {"C2–C5": 1.45, "Ni1–O6": 1.91, "C5–O6": 1.34, "C5–C7": 1.44, "C7–C9": 1.44, "C9–C10": 1.51, "Ni1–O14": 1.91, "C9–O14": 1.27, "C15–C19": 1.51, "Ni1–O20": 1.94, "C19–O20": 1.35, "C19–C21": 1.45, "C21–C23": 1.46, "C23–C24": 1.51, "Ni1–O28": 2.01, "C23–O28": 1.38}, "bader_charge_e": -1.02, "bader_charges_e": {"Ni1": 0.9, "C2": -0.13, "C5": 0.56, "O6": -1.07, "C7": -0.13, "C9": 0.79, "C10": 0.01, "O14": -1.09, "C15": 0.03, "C19": 0.52, "O20": -1.05, "C21": -0.12, "C23": 0.45, "C24": 0.03, "O28": -1.04}, "work_function_eV": {"clean": 5.34, "with_it": 4.18}, "d_band_centre_of_the_bonded_atoms_when_clean_eV": -1.46, "moment_of_the_cell_μB": {"clean": 64.57, "with_it": 63.49}, "largest_move_of_a_slab_atom_Å": 0.18, "wavenumbers_cm-1": "55 68 75 94 100 108 123 144 156 159 171 197 216 220 222 237 247 252 267 279 291 317 327 369 381 387 410 431 459 506 518 540 579 595 630 646 687 800 806 830 871 878 904 928 944 982 984 993 998 999 1009 1082 1148 1166 1212 1227 1240 1288 1337 1341 1343 1378 1383 1399 1402 1409 1411 1419 1420 1428 1463 2900 2905 2932 2959 2980 2983 3000 3015 3020 3030 3034 3040 3060", "poses_and_their_eV_above_it_on_the_structures_mesh": [["Ni to 2 Ni; C to 1 Ni (×6); O to 1 Ni (×2); O to 2 Ni", 0.0], ["Ni to 2 Ni; C to 1 Ni (×5); O to 1 Ni (×3); C to 2 Ni", 0.08]], "structure_Å": "Ni1 0.00 0.00 2.10; C2 4.14 0.72 2.09; H3 4.04 1.74 2.48; H4 5.00 0.17 2.49; C5 2.89 -0.02 2.09; O6 1.77 0.71 2.04; C7 2.85 -1.45 2.26; H8 3.81 -1.92 2.50; C9 1.70 -2.15 2.77; C10 1.90 -3.53 3.35; H11 1.95 -3.44 4.45; H12 2.82 -4.00 2.98; H13 1.04 -4.17 3.10; O14 0.53 -1.67 2.86; C15 -4.08 -0.36 2.88; H16 -3.78 -0.44 3.94; H17 -4.31 -1.37 2.51; H18 -4.98 0.27 2.81; C19 -2.93 0.25 2.11; O20 -1.86 -0.57 2.04; C21 -2.86 1.69 2.01; H22 -3.74 2.20 2.44; C23 -1.67 2.52 1.96; C24 -1.55 3.65 2.96; H25 -0.74 4.34 2.67; H26 -1.31 3.23 3.95; H27 -2.49 4.22 3.02; O28 -0.47 1.90 1.67; Ni(s) 0.42 -1.30 -0.06; Ni(s) -0.77 0.89 -0.11; Ni(s) 4.20 0.87 0.11; Ni(s) 2.92 -1.33 0.17; Ni(s) 1.71 0.89 0.01; Ni(s) -3.33 0.88 0.15; Ni(s) -2.03 -1.26 0.14; Ni(s) -2.10 3.06 0.08; Ni(s) 0.44 3.03 0.07"}, "doubts": ["Some of these results are doubtful; see the notes after them."], "notes_on_the_results": {"doubts": ["It changes the cell's moment by -1.1 μB in rev-vdW-DF2, but by +1.0 in r²SCAN+rVV10, so their magnetic states may differ."]}, "run_times": ["a search for a fragment's poses with the learned potential PET-MAD (128 atoms): 1,203 s on 16 vCPUs (AMD EPYC).", "relaxations with a learned potential, and not DFT (128 atoms): 37 s on one shared H100.", "rev-vdW-DF2 relaxation of a slab, 5 runs (100 to 128 atoms): 535 to 1,118 s each on 16 vCPUs (AMD EPYC, Intel Xeon).", "rev-vdW-DF2 single point on a slab, with a search for lower electronic states, 4 runs (100 to 128 atoms): 260 to 334 s each on 16 vCPUs (AMD EPYC, Intel Xeon).", "r²SCAN+rVV10 single point on a slab, with a search for lower electronic states, 2 runs (100 to 128 atoms): 543 to 880 s each on 16 vCPUs (AMD EPYC).", "optB88-vdW single point on a slab, with a search for lower electronic states, 2 runs (100 to 128 atoms): 272 to 814 s each on 16 vCPUs (AMD EPYC, Intel Xeon).", "RPBE single point on a slab, with a search for lower electronic states, 2 runs (100 to 128 atoms): 229 to 747 s each on 16 vCPUs (AMD EPYC, Intel Xeon).", "rev-vdW-DF2 force constants of an adsorbate by finite differences in the DFT code, 5 runs (128 atoms): 1,495 to 6,192 s each on 16 vCPUs (AMD EPYC, Intel Xeon)."]}